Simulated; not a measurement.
{"formula": "CuNiF4", "space_group": "P2_1/c", "property": "Bader charges", "method": {"name": "r²SCAN+U (U = 3 eV on Cu and 2.4 eV on Ni), with Bader's analysis of the density", "program": "our DFT code", "known_error": "In our tests on over 100 crystals, our DFT code's and VASP's mean charges of an element differed by 0.01 e in the median, and by about 0.3 e at most, in perchlorates, where our DFT code's match a calculation with all the electrons."}, "notes": ["A Bader charge is not an oxidation state: in a salt it's usually smaller, and in an alloy it also counts how the atoms share the space.", "Our own script averages the atoms' charges, and gives any maximum of the density on a bond between two like atoms of a non-metal or metalloid to those atoms.", "The remaining notes are on the crystal's structure and ground state.", "In our tests on five chlorides and bromides, the gap in r²SCAN with a U was up to 1.5 eV too narrow. We have tested no fluoride, whose gap may be several eV too narrow.", "r²SCAN+U can choose the wrong magnetic order, or give one to a crystal that really has none.", "Where Cu is beyond divalent, the gap and the moments can be false: r²SCAN with a U gave both to LaCuO₃, whose films are paramagnetic metals (Wang et al., arXiv:2504.07369, 2025)."], "values": {"mean_charges_e": {"Cu": 1.46, "Ni": 1.52, "F": -0.74}, "mean_basin_volumes_Å3": {"Cu": 9.0, "Ni": 8.8, "F": 12.3}}, "structure": {"cell": {"a": 5.489, "b": 4.601, "c": 5.678, "beta": 110.64}, "sites": [["Cu", "2a", 0, 0, 0], ["Ni", "2d", 0.5, 0, 0.5], ["F", "4e", 0.1594, 0.2061, 0.3758], ["F", "4e", 0.3461, 0.6972, 0.6622]], "relaxed_in": "r²SCAN+U (U = 3 eV on Cu and 2.4 eV on Ni)", "starting_structure": "a guess, made by putting other elements into another crystal's structure, and relaxing or resizing it with learned potentials"}, "ground_state": {"method": "r²SCAN+U", "program": "our DFT code", "energy_above_hull_meV_per_atom": 1, "magnetic_order": "antiferromagnetic"}, "run_times": {"this_property": ["Our DFT code, r²SCAN+U single point with Bader charges (12 atoms, 294 k-points, spin-polarised): 40 s on 16 vCPUs (AMD EPYC)."]}}